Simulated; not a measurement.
{"formula": "Sr2GdCu2RuO8", "space_group": "P4/mbm", "property": "orbital make-up of the electronic states", "method": {"name": "r²SCAN+U (U = 3 eV on Cu), with Löwdin's projections of the states", "program": "our DFT code", "known_error": "In our tests on eleven compounds of Cr to Ni, VASP's U, which acts on other orbitals than our DFT code's, gave the d states 1 to 9 points more of the valence edge, in one made the lowest empty state another band's, and moved the d states' centre up by up to 0.4 eV and the anion's p down by up to 0.6 in the five where those were compared, while another choice of orbitals often changes a share by 10 to 60% of itself."}, "notes": ["Our DFT code projects the states on free atoms' orbitals, made orthogonal by Löwdin's method, and our own script averages over energy, so counts and shares are approximate.", "A shell's centre is the mean energy of the middle 80% of its filled states, over all its element's atoms, and its marks are the means around their 10% and 90% points. Its count includes its share of the bonds, so a formally empty shell has one too.", "What a shell has below the lowest energy that is counted, as in the 2s bands of N, O and F, is left out, so its count can be short.", "r²SCAN puts Gd's filled 4f states about 3 eV too high, and its empty ones too low.", "Energies are from the Fermi level, and states are counted down to −12 eV. A shell may have gaps between its marks, so its centre is a mean and needn't be a level. Weight in a distant band can pull a mark far out, and the centre too.", "The U lowers the filled states of the shell that it acts on and raises the empty ones, so these figures depend on its size.", "Densities of states are of both spins, and are converged to about 5%, except beside narrow peaks and in dips. Those at the Fermi level are averaged over about 0.1 eV, so beside a steep edge they take in its tail.", "The rest of the states lies in shells that aren't named, such as most elements' outer s, or in no orbital, as between the atoms. Most metals' empty p shells aren't projected on, so their neighbours' counts and shares take in part of that weight.", "The empty d shell of Sr is projected on for the shares, and not for the counts.", "The d shells of Sr and Gd are wide enough to take in part of the neighbours' states, so their weight in the filled states and at the Fermi level can be too high.", "These states are calculated without spin–orbit coupling, which would split Gd 4f.", "The remaining notes are on the crystal's structure and ground state.", "r²SCAN+U can choose the wrong magnetic order, or give one to a crystal that really has none."], "caution": "The crystal's structure or ground state is in some doubt; see the notes after the results.", "structure": {"cell": {"a": 5.419, "c": 11.597}, "sites": [["Sr", "4f", 0, 0.5, 0.1945], ["Gd", "2c", 0, 0.5, 0.5], ["Cu", "4e", 0, 0, 0.3578], ["Ru", "2a", 0, 0, 0], ["O", "4e", 0, 0, 0.1662], ["O", "4g", 0.1902, 0.6902, 0], ["O", "8k", 0.2507, 0.7507, 0.3723]], "relaxed_in": "r²SCAN+U (U = 3 eV on Cu)", "starting_structure": "a calculated one from the Materials Project"}, "values": {"filled_shells": {"Gd 5d": {"electrons_per_atom": 1.2, "centre_eV": -3.35, "lower_mark_eV": -5.6, "upper_mark_eV": -1.5}, "Gd 4f": {"electrons_per_atom": 7.1, "centre_eV": -2.89, "lower_mark_eV": -3.2, "upper_mark_eV": -2.3}, "Cu 3d": {"electrons_per_atom": 9.2, "centre_eV": -3.71, "lower_mark_eV": -5.6, "upper_mark_eV": -1.3}, "Ru 4d": {"electrons_per_atom": 5.6, "centre_eV": -4.54, "lower_mark_eV": -6.8, "upper_mark_eV": -0.6}, "O 2p": {"electrons_per_atom": 5.1, "centre_eV": -2.95, "lower_mark_eV": -5.8, "upper_mark_eV": -0.9}}, "states_at_the_fermi_level_per_eV_per_atom": 0.056, "mean_states_per_eV_per_atom_in_ranges_from_the_fermi_level": {"−1.5 to 0 eV": 0.64, "−0.3 to 0 eV": 0.14, "0 to 0.3 eV": 0.021, "0 to 1.5 eV": 0.15}, "shares_at_the_fermi_level_percent": {"O 2p": 60, "Cu 3d": 20, "Ru 4d": 14, "Gd 4f": 1, "Sr 4d": 1, "the rest": 5}, "states_at_the_fermi_level_per_eV_per_atom_of_its_element": {"Sr 4d": 0.002, "Gd 5d": 0.003, "Gd 4f": 0.006, "Cu 3d": 0.077, "Ru 4d": 0.11, "O 2p": 0.059}}, "ground_state": {"method": "r²SCAN+U", "program": "our DFT code", "energy_above_hull_meV_per_atom": 15, "magnetic_order": "antiferromagnetic", "kind_of_order_is_decided_in_this_method": false}, "notes_on_the_results": {"notes": ["Within 1.5 eV of the Fermi level the density of states, per eV and atom and averaged over about 0.1 eV, is highest (1.17) at the lower end of that range. Within 1.5 eV of the Fermi level it is lowest (0.016) at +0.20 eV.", "The remaining notes are on the crystal's structure and ground state.", "Learned potentials relaxed some other structures of this formula and put them higher, and DFT didn't calculate them, so one may still be lower.", "The magnetic order is undecided, since the lowest states are too close to rank with confidence.", "The electrons with a U may settle in several states, and this is the lowest that a search found in this cell.", "The crystal comes out as a metal with its U, which suits insulators: a U favours moments, and an order of charges or orbitals that would open a gap can be missed.", "The ground state leaves out spin–orbit coupling, which is strong on Ru, and can change or remove the moments, and with them the order and any gap."]}, "run_times": {"this_property": ["Our DFT code, r²SCAN+U single point with density of states, 2 runs (28 atoms, 864-point k-mesh for the density of states, spin-polarised): 13 min (147 k-points) and 15 min (500 k-points) on 16 vCPUs (AMD EPYC).", "Our DFT code, r²SCAN+U single point with density of states, 2 runs (28 atoms, 147 k-points, 864-point k-mesh for the density of states, spin-polarised): 17 to 21 min each on 32 vCPUs (AMD EPYC).", "Together these used 28 vCPU-hours.", "Of these, the runs added for the analysis of the shells (methods run: r²SCAN+U) used 3.6 vCPU-hours.", "Of these, the runs added for the analysis of the Fermi level (methods run: r²SCAN+U) used 24 vCPU-hours.", "A calculation may also rest on runs that weren't added for it."]}}